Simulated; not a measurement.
{"formula": "YPdAl2", "space_group": "Cmcm", "property": "electric field gradients and quadrupole couplings", "method": {"name": "r²SCAN", "program": "our DFT code", "known_error": "In our tests on 74 crystals, 83 quadrupole couplings of various elements lay typically 10% from the measured ones, and within 25% four times in five, though small ones can be far off."}, "notes": ["The gradients are for atoms at rest. Vzz is the tensor's principal value of largest size. A coupling is the size of eQVzz/h, for the isotope's tabulated quadrupole moment Q (Stone, IAEA, INDC(NDS)-0833, 2021).", "The gradient at Pd is what is left of large parts that cancel. In our repeats of gradients over 0.3 × 10²¹ V/m² that passed our other checks, our DFT code's and VASP's sizes differed by over a quarter at 3 of 36 sites of Pd and 12 of 55 of Pt."], "caution": "Some of these results are doubtful; see the notes after them.", "structure": {"cell": {"a": 4.269, "b": 10.306, "c": 6.917}, "sites": [["Y", "4c", 0, 0.0691, 0.25], ["Pd", "4c", 0, 0.7889, 0.25], ["Al", "8f", 0, 0.3536, 0.0539]], "relaxed_in": "r²SCAN", "starting_structure": "a calculated one from the Alexandria database"}, "values": {"sites": {"Y": {"Vzz_1e21_V_per_m2": -6.29, "asymmetry": 0.91}, "Pd": {"Vzz_1e21_V_per_m2": 4.3, "asymmetry": 0.1, "isotope": "105Pd", "quadrupole_coupling_size_MHz": 68.6, "highest_NQR_line_MHz": 20.5}, "Al": {"Vzz_1e21_V_per_m2": 1.96, "asymmetry": 0.23, "Vzz_axis": "along b", "isotope": "27Al", "quadrupole_coupling_size_MHz": 6.94, "highest_NQR_line_MHz": 2.06}}}, "ground_state": {"method": "r²SCAN", "program": "our DFT code", "energy_above_hull_meV_per_atom": 0, "magnetic_order": "none"}, "notes_on_the_results": {"notes": ["By Löwdin's projections, Al's p orbital along the axis of Vzz holds 0.72 electrons, and the two across it 0.82 each on average. These counts move charge from anions to cations, so they compare only between sites with like neighbours, and to about 0.03 electron. In our tests an imbalance of under 0.2 electron followed the gradient poorly.", "At Y and Pd, a coarser mesh of k-points may change the gradient by up to a quarter, or by 0.04 × 10²¹ V/m² where it is small.", "Where the asymmetry is near 1, Vzz's sign and axis say little."]}, "run_times": {"this_property": ["Our DFT code, r²SCAN single point with electric field gradients, 2 runs (8 atoms): 8 s (1,344 k-points) and 14 s (2,700 k-points) on 16 vCPUs (AMD EPYC).", "Our DFT code, r²SCAN single point (8 atoms, 576 k-points): 17 s on 4 vCPUs (AMD EPYC).", "Together these used 7.0 vCPU-minutes."]}}